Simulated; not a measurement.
{"formula": "Ba3As2P4O16", "space_group": "C2/c", "property": "point defect", "of": {"defect": "C on O's site", "site": ["O", "8f", 0.1647, 0.4337, 0.339]}, "method": {"name": "r²SCAN supercell at one k-point, searched from several starting structures in PBEsol, corrected for its size, and set against HSE06's band edges", "program": "VASP 6.6.1, with our DFT code for the band edges and the permittivity, and pydefect 0.10.1 for the correction", "known_error": "Twenty-four acceptors' levels were 0.26 eV from measured ones on average, and mostly too deep; formation energies were 0.5 eV off for Schottky and Frenkel pairs, nearly all in halides, and a like calculation of neutral oxygen vacancies was 0.8 eV off."}, "notes": ["The remaining notes are on the crystal's structure and ground state.", "The gap in r²SCAN is typically 20 to 30% too narrow, by our tests."], "caution": "Some of these results are doubtful; see the notes after them.", "structure": {"cell": {"a": 20.761, "b": 8.51, "c": 8.934, "beta": 107.73}, "sites": [["Ba", "4e", 0, 0.0321, 0.25], ["Ba", "8f", 0.2125, 0.0695, 0.7742], ["As", "8f", 0.0946, 0.4818, 0.6779], ["P", "8f", 0.1185, 0.2011, 0.0099], ["P", "8f", 0.1413, 0.3057, 0.4436], ["O", "8f", 0.0657, 0.2972, 0.3834], ["O", "8f", 0.0838, 0.07, 0.072], ["O", "8f", 0.0844, 0.3641, 0.0389], ["O", "8f", 0.1027, 0.1924, 0.8319], ["O", "8f", 0.163, 0.381, 0.6169], ["O", "8f", 0.1647, 0.4337, 0.339], ["O", "8f", 0.1823, 0.1588, 0.4561], ["O", "8f", 0.1945, 0.2054, 0.0928]], "relaxed_in": "r²SCAN", "starting_structure": "a guess, made by putting other elements into another crystal's structure, and relaxing or resizing it with learned potentials"}, "values": {"host_band_gap_eV": 6.17, "stable_charges": [2, 1, 0, -1, -2], "transition_levels": [{"charges": "+2/+1", "above_valence_band_eV": 1.43, "below_conduction_band_eV": 4.74}, {"charges": "+1/0", "above_valence_band_eV": 2.61, "below_conduction_band_eV": 3.56}, {"charges": "0/-1", "above_valence_band_eV": 3.29, "below_conduction_band_eV": 2.88}, {"charges": "-1/-2", "above_valence_band_eV": 4.05, "below_conduction_band_eV": 2.12}], "formation_energy_with_fermi_level_at_valence_band_top_eV": {"+2": 0.4, "+1": 1.82, "0": 4.43, "-1": 7.72, "-2": 11.77}, "formation_energy_with_fermi_level_in_mid_gap_eV": 4.43, "growth_for_these_energies": {"favours_the_defect": "most", "chemical_potentials_from_elements_at_0_K_eV": {"C": 0.0, "O": -2.14}, "in_equilibrium_with": ["elemental As", "elemental C", "solid AsPO₄ from the Materials Project", "solid Ba₂P₂O₇ from the Materials Project"]}, "unpaired_electrons": {"+2": 0, "+1": 1, "0": 0, "-1": 1, "-2": 0}, "capture_of_a_carrier": {"charge_before": -1, "captures": "hole", "zero_phonon_line_eV": 3.29, "relaxation_energy_eV": 2.14, "mean_phonon_energy_meV": 34, "huang_rhys_factor": 63.1, "classical_barrier_to_nonradiative_capture_eV": 0.15, "emission_peak_if_radiative_eV": 1.15, "emission_width_at_300_K_eV": 0.84}}, "ground_state": {"method": "r²SCAN", "program": "our DFT code", "energy_above_hull_meV_per_atom": 0, "magnetic_order": "none"}, "notes_on_the_results": {"notes": ["Charges from +2 to −2 were calculated, in a supercell of 100 atoms whose images lie 11.2 Å apart. There, at one mean-value k-point, away from Γ, VASP relaxed 18 defect structures with PBEsol, and then, with r²SCAN, the best at each charge that the defect held. A relaxation stops, often at its first step in the second functional, once it is predicted to gain under 4 meV more in the first or 8 meV in the second, and that gain is counted. One that runs out of steps may have up to 50 meV left. The size correction (after Kumagai and Oba) uses a static permittivity of 7.0 to 10.0 by axis. Of three sites it is on the one that is lowest at a charge of −2, by 2.47 and 3.40 eV in PBEsol. Its other charges were started only there, and on another site its levels may differ. Of the eight sites that O has, only three were calculated.", "Aligned by the mean electrostatic potential, HSE06's valence-band top lies 0.79 eV below r²SCAN's, and its conduction-band bottom 0.40 eV above r²SCAN's, whose gap is 4.98 eV with the supercell's settings. Unless it is said below, a deep level stays put while those edges move, so its depth changes by that edge's shift.", "At a charge of −2, it has 1 P at 1.65 Å and 1 As at 1.78 Å, where O had 1 P at 1.60 Å and 1 As at 1.85 Å. At a charge of −1, with one unpaired electron and 70% of the atoms' spin on one C, it has 1 P at 1.71 Å and 1 As at 1.86 Å, where O had 1 P at 1.60 Å and 1 As at 1.85 Å. At a charge of 0, it has 1 O at 1.49 Å, 1 P at 1.73 Å and 1 As at 1.89 Å, where O had 1 P at 1.60 Å and 1 As at 1.85 Å, and lies 0.6 Å off the site, and one O atom has moved 1.2 Å towards the defect's site. At a charge of +1, with one unpaired electron and 65% of the atoms' spin on one C, it has 1 O at 1.41 Å, 1 P at 1.79 Å and 1 As at 2.00 Å, where O had 1 P at 1.60 Å and 1 As at 1.85 Å, and lies 0.7 Å off the site, and one O atom has moved 1.4 Å towards the defect's site. At a charge of +2, it has 2 O at 1.40 to 1.60 Å, 1 P at 1.76 Å and 1 As at 2.03 Å, where O had 1 P at 1.60 Å and 1 As at 1.85 Å, and lies 1.0 Å off the site, and one O atom has moved 1.4 Å towards the defect's site.", "At a charge of −1 the defect can capture a hole from the valence-band top, which frees 3.29 eV. The atoms then move, by 8.6 amu^½ Å in mass-weighted distance, and give 2.14 eV to phonons, so the emission peaks at 1.15 eV. Of that relaxation, 0.39 eV is the correction for the cell's size, mostly for the ions' polarisation beyond it. The motion and its forces are only those within the cell. By the forces that set off that motion, the phonons' mean energy is 34 meV, and so the Huang–Rhys factor is 63. That makes the band 0.63 eV wide at half its height in the cold, and 0.84 eV at 300 K. The two states' parabolas cross 0.15 eV up, which is the classical barrier to capture without light. Any error in HSE06's gap passes into these energies. Stiff modes rule the phonons' mean energy, so the Huang–Rhys factor is a lower bound. The hole is taken from its band's edge, though by this method it first traps itself in this crystal, by 1.01 eV, which would lower the zero-phonon line by as much. In our tests in GaN, this method's emission peaks were 0.15 to 0.9 eV too low.", "O₂ is taken as no richer than at 1000 K and 1 bar, and all else is at 0 K. With the Fermi level less than 0.28 eV below the conduction-band bottom its energy is below zero, so it would form until it had pushed the Fermi level back.", "By this method, the last electron at a charge of −2 is bound hardly more deeply, if at all, than one that traps itself in the perfect crystal, which gains 2.13 eV with its self-interaction avoided. So it may belong or pass to the host, and that charge may not be stable. Only the nearest neighbours are listed, so longer bonds may be left out. HSE06 often makes so wide a gap too narrow, by a few tenths of an eV or, in the widest, by over 2 eV, so levels may lie further from one edge or both than is given, and one just inside the true gap may be missed. The edges' error also passes into the formation energies of charged states, and of those with a shallow or localised carrier."]}, "run_times": {"this_property": ["Our DFT code, r²SCAN single point (50 atoms, 15 k-points): 16 s on 16 vCPUs (Intel Xeon).", "Our DFT code, HSE06 single point with band energies (50 atoms, 9 k-points, bands at 3 k-points): 8.6 min on 16 vCPUs (Intel Xeon).", "Our DFT code, r²SCAN single point with band energies (50 atoms, 36 k-points, bands at 4 k-points): 11 s on 16 vCPUs (AMD EPYC).", "Our DFT code, r²SCAN DFPT Γ-point phonons, permittivity and Born charges with their ground state (50 atoms, 15 k-points, further k-points of its own for the field's response): 4.7 min on 16 vCPUs (Intel Xeon).", "pydefect, finite-size charge corrections, 20 runs: 2 to 3 s each on 4 vCPUs (AMD EPYC), summing to 47 s.", "Its runs, timed or not, include those on the perfect crystal, and any on an element, but not those behind its hull of competing phases."]}}